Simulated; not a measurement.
{"formula": "BaAg2Te2", "space_group": "P-3m1", "property": "effective masses", "method": {"name": "r²SCAN+rVV10 without spin–orbit coupling or phonons, as the bare bands' conductivity masses, averaged over each edge's carriers at 300 K", "program": "The DFT code and BoltzTraP2 26.3.1", "known_error": "In our tests against HSE06 with spin–orbit coupling, r²SCAN's mean masses were 8% off for the electrons of 12 semiconductors and 13% off for the holes of nine, which were mostly too light."}, "notes": ["A carrier's mass is the harmonic mean over directions.", "The distance to the next band is the least at one k-point, among the states within 0.1 eV of the edge.", "Spin–orbit coupling on its heavy atoms can change the masses markedly.", "Spin–orbit coupling splits a degenerate valence top, and can make the holes' density-of-states mass lighter.", "The remaining notes are on the crystal's structure and ground state.", "r²SCAN+rVV10 puts Cu's and Ag's filled d levels too high, so such a compound's gap is typically 0.6 to 1.1 eV too narrow, and can close.", "With spin–orbit coupling a gap in r²SCAN+rVV10 is usually too narrow, so it needn't be nearer the real one than the gap without."], "caution": "The crystal's structure or ground state is in some doubt; see the notes after the results.", "values": {"electron_mass_mₑ": 0.16, "electron_masses_by_direction_mₑ": {"in the ab plane": 0.15, "along c": 0.19}, "electron_density_of_states_mass_mₑ": 0.15, "effective_density_of_conduction_states_at_300_K_per_cm3": 1.5e+18, "conduction_bottom_at": "Γ", "distance_to_the_next_conduction_band_eV": 0.29, "hole_mass_mₑ": 0.43, "hole_masses_by_direction_mₑ": {"in the ab plane": 0.35, "along c": 0.79}, "hole_density_of_states_mass_mₑ": 0.81, "effective_density_of_valence_states_at_300_K_per_cm3": 1.8e+19, "valence_top_at": "Γ", "distance_to_the_next_valence_band_eV": 0.0}, "structure": {"cell": {"a": 4.759, "c": 7.841}, "sites": [["Ag", "2d", "1/3", "2/3", 0.3658], ["Ba", "1a", 0, 0, 0], ["Te", "2d", "1/3", "2/3", 0.7364]], "relaxed_in": "r²SCAN+rVV10", "starting_structure": "a calculated one from the Alexandria database"}, "ground_state": {"method": "r²SCAN+rVV10", "program": "dft", "energy_above_hull_meV_per_atom": 36, "magnetic_order": "none"}, "notes_on_the_results": {"notes": ["Two bands meet at the valence top, to within 5 meV.", "The remaining notes are on the crystal's structure and ground state.", "The crystal lies 36 meV per atom above another structure of this formula, one from the Materials Project in space group Pnma."]}, "run_times": {"this_property": ["r²SCAN+rVV10 single point with band energies, 2 runs (5 atoms, 75 k-points): 5 s (bands at 1 k-point) and 8 s (bands at 54 k-points) on 4 vCPUs (AMD EPYC).", "r²SCAN+rVV10 single point with band energies, 5 runs (5 atoms, 75 k-points): from 6 s (bands at 219 k-points) to 10 s (bands at 250 k-points) on 16 vCPUs (AMD EPYC), summing to 37 s.", "BoltzTraP2, band interpolation and Boltzmann transport (5 atoms, 5 bands, 743 irreducible k-points): 42 s on 4 vCPUs (AMD EPYC).", "Together these used 14 vCPU-minutes."]}}